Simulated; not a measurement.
{"formula": "LiZnP", "space_group": "F-43m", "property": "relaxed structure and ground state", "method": {"name": "SCAN", "program": "VASP 6.6.1", "in_general": "The crystal is relaxed with density functional theory in VASP, a plane-wave PAW code, using SCAN, a meta-GGA functional, with spin. DFT starts from a learned potential's guess (PET-MAD or PET-OMat) where that lies near the starting structure, and from the starting structure too where the guess goes far. A few collinear magnetic orders are tried wherever a moment survives, and the relaxation keeps the starting symmetry unless such an order lowers it. All this is at 0 K, for perfectly ordered crystals, without zero-point energy, spin–orbit coupling, a Hubbard U or long-range dispersion forces. VASP gives the energies, forces and stresses, and our own optimiser moves the atoms and the cell, with the stress corrected for the finite cutoff."}, "values": {"volume_Å3_per_atom": 15.31, "density_g_per_cm3": 3.73, "formation_energy_eV_per_atom": -0.632, "band_gap_eV": 1.57, "least_direct_gap_eV": 2.15, "magnetic_order": "none"}, "structure": {"cell": {"a": 5.685}, "sites": [["Li", "4a", 0, 0, 0], ["Zn", "4b", 0.5, 0.5, 0.5], ["P", "4c", 0.25, 0.25, 0.25]], "relaxed_in": "SCAN", "starting_structure": "a measured one from the Crystallography Open Database", "before_relaxation": {"space_group": "F-43m", "cell": {"a": 5.779}, "sites": [["Li", "4a", 0, 0, 0], ["Zn", "4b", 0.5, 0.5, 0.5], ["P", "4c", 0.25, 0.25, 0.25]]}}, "measured": ["Measured at an unlisted temperature: a = 5.779 Å (Monatshefte für Chemie 80, 734, 1949; COD 1538772). The relaxed volume is 4.8% smaller."], "notes_on_the_results": {"notes": ["Relaxed LiZnP: space group F-43m, 3 atoms in the primitive cell, 15.31 Å³ per atom, 3.73 g/cm³", "Neighbours: Li has 4 P at 2.46 Å and 6 Zn at 2.84 Å [LiP₄ tetrahedron]. Zn has 4 P at 2.46 Å and 6 Li at 2.84 Å [ZnP₄ tetrahedron]. P has 4 Zn at 2.46 Å and 4 Li at 2.46 Å [PZn₄Li₄ cube].", "Formation energy: −0.632 eV per atom, from bcc Li (space group Im-3m), hcp Zn (space group P6_3/mmc) and black P (space group Cmce; measured enthalpies usually start from red P or else from white P, which lies higher).", "Magnetism: no moments survive from a start with parallel spins.", "Band gap (SCAN): 1.57 eV, indirect, from Γ to X. The least direct gap is 2.15 eV, at Γ."]}, "run_times": {"this_calculation": ["VASP, SCAN single point, 2 runs (3 atoms): 28 s (432 k-points) and 41 s (5×5×5 k-mesh, spin-polarised, light settings) on 4 vCPUs (Intel Xeon).", "The learned potential PET-OMat, finite-difference Hessian to precondition DFT's relaxation (3 atoms): 10 s on 4 vCPUs (AMD EPYC).", "VASP, SCAN relaxation (3 atoms, 5×5×5 k-mesh, 3 steps): 77 s on 4 vCPUs (Intel Xeon).", "VASP, SCAN single point with band energies (3 atoms, 6×6×6 k-mesh, bands at 56 k-points): 2.0 min on 4 vCPUs (Intel Xeon).", "Together these used 18 vCPU-minutes."]}}